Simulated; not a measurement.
{"formula": "CsRb2Bi", "space_group": "Fm-3m", "property": "refractive index and optical absorption", "method": {"name": "r²SCAN+rVV10 by independent particles, moved to HSE06's gap, without excitons, local fields, phonons or spin–orbit coupling", "program": "dft", "known_error": "In our test on PbTe, whose gap spin–orbit coupling nearly closes, this method falsely made it a solar cell of 28% efficiency."}, "notes": ["The onsets share the error of HSE06's gap. In our tests on 56 compounds of Tl, Pb or Bi, HSE06 without spin–orbit coupling missed the measured gap by 0.5 eV on average, and was usually too wide.", "The remaining notes are on the crystal's structure and ground state.", "The ground state's two gaps alone don't show whether spin–orbit coupling has inverted the bands.", "Without spin–orbit coupling, the gap in r²SCAN+rVV10 of a compound of Pb, Bi or Po can be far wider than the real one, as it is in PbTe and Bi₂Te₃.", "With spin–orbit coupling a gap in r²SCAN+rVV10 is usually too narrow, unless the bands are inverted, so it needn't be nearer the real one than the gap without."], "caution": "Some of these results are doubtful; see the notes after them.", "values": {"refractive_index_at_long_wavelengths": 2.77, "electronic_permittivity": 7.67, "refractive_index_at_589_nm": 3.37, "abbe_number": null, "onset_of_direct_absorption_at_1_per_μm_eV": 1.08, "onset_above_band_gap_eV": 0.15, "onset_of_direct_absorption_at_10_per_μm_eV": 1.71, "direct_absorption_at_589_nm_per_μm": 20, "efficiency_of_an_ideal_solar_cell_0.5_μm_thick_by_direct_absorption_percent": 26.0}, "structure": {"cell": {"a": 8.95}, "sites": [["Cs", "4a", 0, 0, 0], ["Rb", "8c", 0.25, 0.25, 0.25], ["Bi", "4b", 0.5, 0.5, 0.5]], "relaxed_in": "r²SCAN+rVV10", "starting_structure": "a calculated one from the Materials Project"}, "ground_state": {"method": "r²SCAN+rVV10", "program": "dft", "energy_above_hull_meV_per_atom": 0, "magnetic_order": "none"}, "notes_on_the_results": {"notes": ["Spin–orbit coupling takes much of HSE06's gap, so this spectrum, which lacks it, may be far from the real one.", "Every transition is moved up by 0.02 eV, which makes the least direct gap 1.04 eV, as in HSE06. The band gap in HSE06 is 0.94 eV, and without phonons nothing is absorbed between the two.", "The transition across r²SCAN+rVV10's least direct gap, at Γ, is allowed: its Kane energy 2|p|²/m is 6.49 eV, as a mean over polarisations. That is summed over the 3 transitions within about 0.03 eV of the lowest.", "Up to 8 eV, the mean ε₂, smoothed by 0.1 eV, has peaks of 12 at 3.2 eV, 3.0 at 5.5 eV and 1.3 at 7.2 eV.", "Light of 589 nm lies above the direct gap, so the index there is the real part of a complex one, which we haven't tested and which can change fast with the wavelength. The index doesn't rise from 656 nm to 486, where it is 3.37 and 3.31, so it has no Abbe number.", "Sunlight (AM1.5G) offers 51.6 mA/cm² above the band gap of 0.94 eV, of which a film 500 nm thick on a mirror, with no reflection at its front, absorbs 43.9 by direct transitions. With only the radiative loss of a perfect absorber with that gap, a film's efficiency would be 26.0%.", "Spin–orbit coupling, which is left out, narrows the least direct gap by 0.47 eV, and may move the onsets by as much. A solar cell's efficiency could be far from this one.", "Spin–orbit coupling may invert these bands, which would make this spectrum's edge false."]}, "run_times": {"this_property": ["HSE06 single point with band energies (4 atoms, 5×5×5 k-mesh, bands at 3 k-points): 14 s on 16 vCPUs (AMD EPYC).", "r²SCAN+rVV10 single point with independent-particle optics (4 atoms, 6×6×6 k-mesh, 52 bands, k·p interpolation between the k-points): 18 s on 4 vCPUs (AMD EPYC).", "r²SCAN+rVV10 single point with independent-particle optics (4 atoms, 6×6×6 k-mesh, 1 k-point for the optics, 9 empty bands): 12 s on 4 vCPUs (AMD EPYC).", "Together these used 5.7 vCPU-minutes."]}}